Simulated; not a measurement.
{"molecule": "BO2", "what": "The cross section and rate for the ionisation of boron dioxide by electrons, with its polarisability, in the gas", "formula": "BO2", "about": "Each species is calculated as one molecule in vacuum, in its lowest form found. Molecules are chosen to fill series, and some have never been made.", "series": ["The ions of MO2, in the gas"], "method": {"structure": "The lowest form found of the neutral, a doublet, from starts that the learned potential OrbMol-v2 proposed. It was relaxed in ωB97X-D3(BJ), in PySCF.", "cross_section": "The binary-encounter-Bethe (BEB) model of Kim and Rudd (Phys. Rev. A 50, 3954), a formula with no fitted constant, on the binding and kinetic energies of Hartree–Fock orbitals from PySCF 2.15.1. Those are in def2-TZVP. The level with the largest share (83%) of the orbital that ωB97X-D3(BJ)'s ion lacks is moved to ωB97M-V's vertical ionisation energy, as is any that lies above that, and the others keep Hartree–Fock's energies, which are often too deep. The rates depend strongly on those levels, so they're rougher than the peak. It's the total over all the ions that a collision gives, but leaves out excitation followed by autoionisation. Orbitals of like energies are listed together.", "on_G₀W₀'s_levels": "The same sum, on ωB97X-D3(BJ)'s orbitals in that basis, with their binding energies from PySCF's G₀W₀ (density-fitted, by analytic continuation), and with no level moved. Each estimates a band of the photoelectron spectrum, without spin–orbit coupling, though beyond about 20 eV a real band often breaks up into satellites. Levels that DFT puts deeper than 40 eV only keep DFT's energies, and are marked so. A level's make-up is Löwdin's, in the free atoms' orbitals. Each spin has levels of its own, which only roughly stand for the ion's multiplets.", "dipole_and_polarisability": "ωB97M-V without its VV10 term, in PySCF, with all electrons in x2c-TZVPPall and diffuse functions. The polarisability is the electronic part alone, from the dipole in small static fields."}, "checks_against_measurements": ["On 13 measured peak cross sections of main-group molecules (etchants, CO2 and halides of Si, Ga, Ge and Sn), BEB on Hartree–Fock's levels is off by a mean of 1.54 Å² (20.6%), and it misses the limits that were set beforehand (20% in values, 50% in their differences, and 85% of those with the right sign). Its mean signed error is -9.8%, and its largest is 3.71 Å². Its differences between related molecules are 38% off, and 10 of the 11 that are clearly not zero have the right sign. On those 13, BEB on G₀W₀'s levels is off by 22.7%, and misses the limits too. On 7 more (alcohols, oxides of nitrogen and C2H2), which are too few to judge, the two are off by 12.5% and 20.6%, or 16.1% and 19.5% with a rough value for SiMe4.", "The rates, and the cross sections away from the peak, aren't checked.", "On 240 measured photoelectron bands up to 20 eV, of 50 small closed-shell molecules with no metal (matched in order), G₀W₀ is off by a mean of 0.24 eV (1.6%) and at most 1.0 eV, which passes the limit of 3% that was set beforehand. On 58 measured first bands of closed shells, many with heavy atoms, G₀W₀ is off by a mean of 0.15 eV (1.3%) and at most 0.5 eV, which passes the limit of 3% that was set beforehand. Radicals' aren't checked.", "On 16 measured polarisabilities (of hydrides, halides, three metallocenes and OsO4), ωB97M-V is off by a mean of 0.31 Å³ (3.6%), which passes the limit of 6% that was set beforehand, as do its trends. It had no case like this one, so this counts as unchecked."], "vertical_ionisation_energy_eV": {"ωB97M-V": 13.03, "PBE0-D3(BJ)": 13.01, "r²SCAN-D4": 12.9, "B2GP-PLYP-D3(BJ)": 13.17, "CCSD(T)": 13.14}, "Hartree–Fock_orbitals_[binding_eV,kinetic_eV,electrons]": [[12.3, 32.8, 1, "moved to the ionisation energy"], [14.5, 62.3, 1, "moved to the ionisation energy"], [15.7, 65.1, 1], [16.8, 51.4, 1], [17.6, 55.8, 1], [17.7, 67.7, 1], [18.0, 66.1, 1], [19.0, 64.7, 3], [19.6, 68.1, 1], [36.0, 75.3, 2], [39.0, 80.4, 2], [209.0, 296.3, 2], [561.8, 794.5, 4]], "BEB_cross_section_Å²": {"15 eV": 0.114, "20 eV": 0.603, "30 eV": 1.85, "50 eV": 3.13, "70 eV": 3.62, "100 eV": 3.79, "200 eV": 3.33, "500 eV": 2.13, "1000 eV": 1.33}, "its_peak": {"eV": 100, "Å²": 3.79}, "BEB_rate_coefficient_for_Maxwellian_electrons_m³_per_s": {"kT = 2 eV": {"value": 1.7e-17, "with_the_methods'_highest_and_lowest_ionisation_energies": [1.6e-17, 1.8e-17]}, "kT = 3 eV": {"value": 2.3e-16, "with_the_methods'_highest_and_lowest_ionisation_energies": [2.2e-16, 2.4e-16]}, "kT = 5 eV": {"value": 2.3e-15, "with_the_methods'_highest_and_lowest_ionisation_energies": [2.3e-15, 2.4e-15]}, "kT = 10 eV": {"value": 1.7e-14, "with_the_methods'_highest_and_lowest_ionisation_energies": [1.7e-14, 1.8e-14]}}, "on_G₀W₀'s_levels": {"G₀W₀_levels_[binding_eV,kinetic_eV,electrons,make-up]": [[13.2, 64.7, 1, "99% O 2p"], [13.7, 66.0, 1, "99% O 2p"], [13.9, 43.8, 1, "63% O 2p, 32% B 2p"], [14.7, 67.5, 1, "99% O 2p"], [15.3, 51.0, 1, "74% O 2p, 23% B 2p"], [15.7, 52.9, 1, "76% O 2p, 21% B 2p"], [16.1, 67.6, 1, "88% O 2p"], [16.3, 55.6, 1, "79% O 2p"], [16.7, 68.3, 2, "82% O 2p"], [17.3, 68.8, 1, "79% O 2p"], [31.6, 77.8, 2, "72% O 2s"], [32.7, 79.9, 2, "74% O 2s"], [188.6, 295.7, 2, "99% B 1s", "DFT's"], [525.1, 793.9, 4, "100% O 1s", "DFT's"]], "BEB_cross_section_Å²": {"15 eV": 0.0998, "20 eV": 0.896, "30 eV": 2.3, "50 eV": 3.73, "70 eV": 4.25, "100 eV": 4.4, "200 eV": 3.82, "500 eV": 2.41, "1000 eV": 1.51}, "its_peak": {"eV": 96, "Å²": 4.4}, "BEB_rate_coefficient_for_Maxwellian_electrons_m³_per_s": {"kT = 2 eV": 2e-17, "kT = 3 eV": 3e-16, "kT = 5 eV": 3.1e-15, "kT = 10 eV": 2.2e-14}, "agreement": "Its first level, at 13.16 eV, is 1% above ωB97M-V's vertical ionisation energy. Its peak is 16% above that on Hartree–Fock's levels, and its rate at kT = 3 eV is 31% above theirs."}, "in_ωB97M-V": {"dipole_moment_D": 0.01, "mean_polarisability_Å³": 4.34}, "atoms_in_ωB97X-D3(BJ)_Å": "B 0.000 0.000 0.000; O -0.554 0.648 0.929; O 0.553 -0.649 -0.929", "run_times": ["ωB97X-D3(BJ) relaxations of a neutral species, with its vibrations, and its single points in four functionals and with spin–orbit coupling, and its ions at that structure, its Hartree–Fock orbitals and its dipole in small fields, in PySCF (3 atoms): 83 s on 4 vCPUs (AMD EPYC).", "ωB97X-D3(BJ) single points of a neutral and its cation, with the neutral's Hartree–Fock orbitals and G0W0 levels, in PySCF (3 atoms): 14 s on 4 vCPUs (AMD EPYC)."]}